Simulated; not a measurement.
{"formula": "La2AgAl5", "space_group": "Cmcm", "property": "orbital make-up of the electronic states", "method": {"name": "r²SCAN, with Löwdin's projections of the states", "program": "our DFT code", "known_error": "In our tests on 61 crystals, our DFT code and VASP agreed within 0.05 eV on a centre and 1 point on a share nine times in ten, but another choice of orbitals often changes a share by 10 to 60% of itself, and typically moves a centre by 0.1 eV, or by 0.3 for an early metal's d and 0.7 for a metal's p."}, "notes": ["Our DFT code projects the states on free atoms' orbitals, made orthogonal by Löwdin's method, and our own script averages over energy, so counts and shares are approximate.", "A shell's centre is the mean energy of the middle 80% of its filled states, over all its element's atoms, and its marks are the means around their 10% and 90% points. Its count includes its share of the bonds, so a formally empty shell has one too.", "Energies are from the Fermi level, and states are counted down to −12 eV, or −17 for La 5d and Al 3p. A shell may have gaps between its marks, so its centre is a mean and needn't be a level. Weight in a distant band can pull a mark far out, and the centre too.", "Densities of states are of both spins, and are converged to about 5%, except beside narrow peaks and in dips. Those at the Fermi level are averaged over about 0.1 eV, so beside a steep edge they take in its tail.", "The rest of the states lies in shells that aren't named, such as most elements' outer s, or in no orbital, as between the atoms. Most metals' empty p shells aren't projected on, so their neighbours' counts and shares take in part of that weight.", "The d shell of La is wide enough to take in part of the neighbours' states, so its weight in the filled states and at the Fermi level can be too high.", "The f shell of La is empty in the free atom, so its count is mixed in from other states, and its weight in the filled states and at the Fermi level depends much on the projection."], "values": {"filled_shells": {"La 5d": {"electrons_per_atom": 2.3, "centre_eV": -2.18, "lower_mark_eV": -5.9, "upper_mark_eV": -0.2}, "La 4f": {"electrons_per_atom": 0.1, "centre_eV": -1.65, "lower_mark_eV": -4.7, "upper_mark_eV": -0.2}, "Ag 4d": {"electrons_per_atom": 9.7, "centre_eV": -5.39, "lower_mark_eV": -5.9, "upper_mark_eV": -4.7}, "Al 3p": {"electrons_per_atom": 2.1, "centre_eV": -2.96, "lower_mark_eV": -6.6, "upper_mark_eV": -0.8}}, "states_at_the_fermi_level_per_eV_per_atom": 0.55, "mean_states_per_eV_per_atom_in_ranges_from_the_fermi_level": {"−1.5 to 0 eV": 0.46, "−0.3 to 0 eV": 0.56, "0 to 0.3 eV": 0.46, "0 to 1.5 eV": 0.59}, "shares_at_the_fermi_level_percent": {"La 5d": 47, "Al 3p": 32, "La 4f": 4, "Ag 4d": 2, "the rest": 15}, "states_at_the_fermi_level_per_eV_per_atom_of_its_element": {"La 5d": 1.03, "La 4f": 0.092, "Ag 4d": 0.074, "Al 3p": 0.28}}, "structure": {"cell": {"a": 4.505, "b": 17.1, "c": 9.298}, "sites": [["La", "4a", 0, 0, 0], ["La", "4c", 0, 0.2029, 0.25], ["Ag", "4c", 0, 0.556, 0.25], ["Al", "4c", 0, 0.4042, 0.25], ["Al", "8f", 0, 0.1862, 0.6083], ["Al", "8f", 0, 0.3533, 0.5221]], "relaxed_in": "r²SCAN", "starting_structure": "a calculated one from the Alexandria database"}, "ground_state": {"method": "r²SCAN", "program": "our DFT code", "energy_above_hull_meV_per_atom": 80, "magnetic_order": "none"}, "notes_on_the_results": {"notes": ["Within 1.5 eV of the Fermi level the density of states, per eV and atom and averaged over about 0.1 eV, is highest (0.95) at the upper end of that range. Within 1.5 eV of the Fermi level it is lowest (0.30) at −0.65 eV."]}, "run_times": {"this_property": ["Our DFT code, r²SCAN single point with density of states (16 atoms, 256 k-points, 1,575-point k-mesh for the density of states): 61 s on 16 vCPUs (AMD EPYC)."]}}